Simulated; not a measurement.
{"material": "amorphous Y₀.₇Si₀.₃O₁.₆₅ on monolayer MoS₂", "family": "amorphous insulators on monolayer channels", "design": {"channel": "MoS2", "host": "Y", "guest": "Si", "share": 0.3, "nitrogen": 0}, "what": "one periodic stack of amorphous Y₀.₇Si₀.₃O₁.₆₅ and monolayer MoS₂, with two interfaces", "formula": "Mo12Y30H8O75S24Si13", "method": "A stack is periodic, with one perfect trigonal prismatic sheet of 12 formula units between the two faces of a film of the insulator. The film was melted and quenched alone by the learned potential PET-MAD, with every mass set to 25 u, and four hydrogens on each face, which extra anions balance (two H₂O in an oxide). Restraints kept it within 21 Å, the anions apart, and each hydrogen on an anion near its face. That potential, with D3's dispersion, laid the sheet on the film and set the stack's height. Then r²SCAN+rVV10 relaxed its atoms for up to about eight steps at Γ, and r²SCAN at one other k-point lined up the sheet and the film's middle by the potentials at their atoms. The insulator's edges are medians over 6 cells of the glass alone, which PET-MAD quenched and r²SCAN relaxed. They are from PBE0 with 1/ε∞ of exact exchange, in one snapshot of PET-MAD's zero-point and 300 K vibrations. The sheet is cut from the 2H crystal, as r²SCAN+rVV10 relaxes that. Its edges are the free sheet's in HSE06, each moved as spin–orbit coupling moves r²SCAN's. The code is our DFT code, but for the crystal, the spin–orbit shifts and the glass's ε∞, which are VASP's.", "check_against_measurements": {"summary": "This method failed its check, against 20 barriers for holes by photoemission on MoS₂ and WS₂ of one or more layers. A change of insulator was 1.31 eV off (root mean square), where 0.5 was allowed and predicting no change gives 1.28. The values were 1.0 eV off, and the worst, one each of TiO₂ and ZnO, 2.5 eV. Three changes of channel on silica were 0.95 eV off, against 0.57. Six conduction edges by internal photoemission were from 0.4 eV too low to 1.4 eV too high. These figures are from before hydrogen was tethered to the anions in the melt. The channel's gap, which the barrier for electrons subtracts, is unchecked, as are the density, the permittivity and the bonds.", "properties": {}}, "caveats": ["The barriers rest on the dipoles of the film's faces, which the potential and the assumed amount of hydrogen set, and the standard errors leave that out. The potential feels no long-range field, and nothing keeps a film unpolarised. So a stack's barriers are for the film's middle, between faces whose own can differ by 2 eV. An insulator that is grown on a sheet may meet it quite differently, and its screening of the sheet's gap isn't included.", "A stack has a gap if r²SCAN gives it over 0.3 eV at its one k-point. The others are averaged in, and the mean is unsound if they are the majority.", "By our own rule, a cell is partly crystallised if its cations' strongest Bragg peak is over half a perfect crystal's. Glassy ones have 0.15 to 0.4 of it, and some lie between.", "The hybrid's gaps of these glasses can miss those of real films by about 2 eV either way. Silica's is 9.9 eV against a measured 8.9 (Afanas'ev and Stesmans, 2000).", "The quick quench leaves defects in some films, such as molecules of water, or silicon with under four anions."], "this_stack": {"electron_barrier_ev": 2.898, "hole_barrier_ev": 1.564, "r2scan_gap_at_one_k_point_ev": 2.074}, "mean_of_all_stacks": {"electron_barrier_ev": 3.145, "hole_barrier_ev": 1.318, "percent_with_a_gap": 100.0}, "partly_crystallised": false, "strongest_bragg_peak_of_the_cations": 0.207, "closest_pair_across_without_hydrogen": {"atoms": "S–O", "angstrom": 2.97}, "hydrogens_on_no_anion": 0, "quench_ps": 15.0, "structure_from_learned_potential": {"lattice_angstrom": [[11.0, 0.0, 0.0], [-5.5, 9.526, 0.0], [0.0, 0.0, 25.244]], "sites_fractional": [["Mo", 0.1742, 0.6689, 0.064], ["S", 0.8412, 0.337, 0.0026], ["S", 0.8405, 0.3352, 0.1258], ["Mo", 0.3406, 0.0027, 0.0634], ["S", 0.0075, 0.6691, 0.0028], ["S", 0.0089, 0.6703, 0.1262], ["Mo", 0.1747, 0.1695, 0.0634], ["S", 0.8409, 0.835, 0.0042], ["S", 0.8437, 0.8385, 0.1258], ["Mo", 0.3399, 0.5029, 0.0639], ["S", 0.007, 0.1693, 0.0022], ["S", 0.0093, 0.1703, 0.1253], ["Mo", 0.5049, 0.8342, 0.0633], ["S", 0.1736, 0.5025, 0.0023], ["S", 0.174, 0.503, 0.1257], ["Mo", 0.5065, 0.3356, 0.0643], ["S", 0.1742, 0.0027, 0.002], ["S", 0.1767, 0.0051, 0.1253], ["Mo", 0.6726, 0.6692, 0.0653], ["S", 0.3415, 0.3373, 0.0024], ["S", 0.3397, 0.3363, 0.1254], ["Mo", 0.8411, 0.0036, 0.0641], ["S", 0.5077, 0.6689, 0.0024], ["S", 0.505, 0.6696, 0.1259], ["Mo", 0.6732, 0.1696, 0.0635], ["S", 0.3396, 0.8352, 0.0019], ["S", 0.3403, 0.8365, 0.1252], ["Mo", 0.8414, 0.503, 0.0648], ["S", 0.5073, 0.1703, 0.0019], ["S", 0.5065, 0.1688, 0.1254], ["Mo", 0.0102, 0.8371, 0.0645], ["S", 0.675, 0.5037, 0.0041], ["S", 0.6728, 0.5024, 0.1261], ["Mo", 0.0081, 0.3364, 0.064], ["S", 0.6736, 0.0024, 0.0021], ["S", 0.67, 0.0005, 0.1241], ["Y", 0.3904, 0.0374, 0.7068], ["Y", 0.8089, 0.4975, 0.736], ["Y", 0.4889, 0.8393, 0.4333], ["O", 0.3634, 0.7227, 0.2584], ["Y", 0.8752, 0.6494, 0.6027], ["O", 0.6038, 0.3981, 0.676], ["O", 0.0405, 0.4353, 0.4995], ["Y", 0.5358, 0.456, 0.4083], ["Si", 0.5813, 0.2914, 0.6274], ["O", 0.7747, 0.1013, 0.8004], ["O", 0.309, 0.6072, 0.7083], ["O", 0.5115, 0.0474, 0.4248], ["O", 0.3639, 0.1777, 0.7629], ["O", 0.9833, 0.2968, 0.6987], ["O", 0.2681, 0.0466, 0.3066], ["O", 0.2744, 0.3373, 0.7266], ["O", 0.835, 0.9865, 0.6689], ["Si", 0.8545, 0.0918, 0.442], ["Y", 0.4254, 0.0938, 0.4894], ["O", 0.5702, 0.8853, 0.6806], ["Y", 0.1347, 0.2932, 0.4975], ["O", 0.4416, 0.5113, 0.6207], ["O", 0.1154, 0.1284, 0.5511], ["O", 0.3328, 0.9201, 0.6334], ["O", 0.8329, 0.5044, 0.4213], ["Y", 0.9329, 0.0531, 0.8255], ["O", 0.219, 0.822, 0.7389], ["O", 0.6148, 0.1, 0.2874], ["O", 0.9488, 0.7795, 0.4495], ["O", 0.0061, 0.8902, 0.3309], ["Y", 0.168, 0.6842, 0.6623], ["Y", 0.8993, 0.0292, 0.577], ["O", 0.7042, 0.772, 0.238], ["Si", 0.1331, 0.8912, 0.2936], ["Si", 0.293, 0.7267, 0.3128], ["O", 0.4282, 0.2969, 0.4752], ["Y", 0.0114, 0.4668, 0.4067], ["O", 0.8104, 0.8769, 0.8816], ["O", 0.7284, 0.276, 0.7556], ["O", 0.1467, 0.7179, 0.4376], ["O", 0.0362, 0.1556, 0.3005], ["Y", 0.1805, 0.9875, 0.5924], ["O", 0.3434, 0.386, 0.3537], ["O", 0.9348, 0.6797, 0.6834], ["Si", 0.0048, 0.3475, 0.6377], ["O", 0.2173, 0.9956, 0.4122], ["O", 0.156, 0.3797, 0.6141], ["O", 0.2049, 0.0729, 0.6801], ["O", 0.0808, 0.0796, 0.7621], ["O", 0.7063, 0.6264, 0.3654], ["Y", 0.1655, 0.1474, 0.3599], ["O", 0.6333, 0.4918, 0.7774], ["Si", 0.3087, 0.5112, 0.5942], ["O", 0.9107, 0.5813, 0.5198], ["Si", 0.2294, 0.1738, 0.7335], ["Y", 0.1486, 0.4326, 0.761], ["Y", 0.5044, 0.9296, 0.5858], ["Y", 0.4922, 0.3118, 0.834], ["O", 0.667, 0.8609, 0.59], ["O", 0.0975, 0.7468, 0.5916], ["Y", 0.826, 0.8413, 0.3845], ["O", 0.5996, 0.1624, 0.6523], ["O", 0.9788, 0.4757, 0.6228], ["O", 0.9659, 0.6866, 0.7965], ["Y", 0.9523, 0.8834, 0.7084], ["O", 0.4002, 0.841, 0.5097], ["Y", 0.8594, 0.1855, 0.3162], ["O", 0.5316, 0.0186, 0.7654], ["O", 0.6064, 0.1292, 0.5382], ["Si", 0.6812, 0.8444, 0.6542], ["O", 0.9531, 0.8773, 0.608], ["O", 0.6891, 0.7106, 0.6736], ["O", 0.2878, 0.241, 0.8698], ["Y", 0.5043, 0.4277, 0.545], ["Y", 0.166, 0.671, 0.526], ["O", 0.5683, 0.3152, 0.3558], ["Y", 0.4599, 0.0885, 0.3487], ["O", 0.4302, 0.6062, 0.4141], ["O", 0.8507, 0.2114, 0.406], ["Si", 0.1288, 0.8566, 0.4479], ["O", 0.0866, 0.2906, 0.8307], ["Y", 0.8237, 0.3181, 0.5394], ["O", 0.8286, 0.8661, 0.7749], ["O", 0.877, 0.2132, 0.6065], ["O", 0.2294, 0.5757, 0.3472], ["Y", 0.7529, 0.1229, 0.7022], ["O", 0.6942, 0.4032, 0.5827], ["O", 0.9133, 0.4043, 0.3285], ["Y", 0.4948, 0.5215, 0.7099], ["Si", 0.8405, 0.6085, 0.4683], ["O", 0.761, 0.5524, 0.2474], ["O", 0.6833, 0.578, 0.4846], ["Si", 0.2973, 0.4915, 0.3798], ["O", 0.167, 0.7658, 0.31], ["O", 0.2167, 0.6582, 0.8114], ["O", 0.0726, 0.8827, 0.2355], ["O", 0.5174, 0.6567, 0.7845], ["O", 0.8859, 0.1466, 0.5035], ["O", 0.3241, 0.4698, 0.5325], ["O", 0.1938, 0.9141, 0.5075], ["O", 0.9894, 0.0758, 0.4222], ["O", 0.4263, 0.8496, 0.3468], ["O", 0.297, 0.6522, 0.595], ["O", 0.8014, 0.0672, 0.2324], ["Si", 0.1067, 0.6872, 0.778], ["O", 0.7597, 0.9432, 0.3258], ["Y", 0.7677, 0.485, 0.3254], ["O", 0.4324, 0.2262, 0.594], ["Y", 0.5886, 0.8713, 0.2678], ["O", 0.0394, 0.5479, 0.7376], ["Y", 0.4234, 0.7738, 0.7646], ["Si", 0.6575, 0.1508, 0.8007], ["O", 0.5991, 0.1944, 0.8499], ["O", 0.1619, 0.3797, 0.4145], ["O", 0.5953, 0.5079, 0.8834], ["O", 0.72, 0.9315, 0.4402], ["Y", 0.9223, 0.9521, 0.2537], ["Y", 0.7054, 0.6878, 0.8249], ["H", 0.8223, 0.5721, 0.2176], ["H", 0.7019, 0.6813, 0.2393], ["H", 0.6207, 0.1493, 0.2551], ["H", 0.8075, 0.1082, 0.1981], ["H", 0.8043, 0.8746, 0.9196], ["H", 0.5793, 0.5113, 0.9206], ["H", 0.1695, 0.2901, 0.8461], ["H", 0.2841, 0.2654, 0.9061]]}, "structure_after_r2scan": {"lattice_angstrom": [[11.0, 0.0, 0.0], [-5.5, 9.526, 0.0], [0.0, 0.0, 25.244]], "sites_fractional": [["Mo", 0.1634, 0.6461, 0.0663], ["S", 0.8311, 0.3144, 0.0049], ["S", 0.83, 0.312, 0.1288], ["Mo", 0.3313, 0.9801, 0.0652], ["S", 0.9965, 0.6455, 0.0047], ["S", 0.9986, 0.6479, 0.1289], ["Mo", 0.1643, 0.1462, 0.0655], ["S", 0.8301, 0.8119, 0.0058], ["S", 0.834, 0.8151, 0.1284], ["Mo", 0.3303, 0.4796, 0.0665], ["S", 0.9964, 0.1463, 0.0043], ["S", 0.9987, 0.1456, 0.1281], ["Mo", 0.4955, 0.8113, 0.0654], ["S", 0.1634, 0.4791, 0.0046], ["S", 0.1638, 0.48, 0.1285], ["Mo", 0.4971, 0.3129, 0.0667], ["S", 0.164, 0.9795, 0.0034], ["S", 0.167, 0.9815, 0.1271], ["Mo", 0.6634, 0.6466, 0.0677], ["S", 0.3315, 0.3139, 0.0045], ["S", 0.3296, 0.3122, 0.1282], ["Mo", 0.8304, 0.9797, 0.0664], ["S", 0.4978, 0.6449, 0.0044], ["S", 0.4953, 0.6462, 0.1286], ["Mo", 0.6635, 0.1464, 0.066], ["S", 0.3292, 0.8116, 0.0037], ["S", 0.3304, 0.8137, 0.1276], ["Mo", 0.8312, 0.4803, 0.0675], ["S", 0.4984, 0.1481, 0.0039], ["S", 0.4968, 0.1454, 0.1281], ["Mo", 0.9992, 0.8138, 0.0663], ["S", 0.6649, 0.4806, 0.0064], ["S", 0.6629, 0.4791, 0.1292], ["Mo", 0.9973, 0.313, 0.0666], ["S", 0.6637, 0.9795, 0.0041], ["S", 0.6596, 0.9763, 0.127], ["Y", 0.3952, 0.0414, 0.7063], ["Y", 0.8101, 0.5001, 0.7325], ["Y", 0.4863, 0.8451, 0.4328], ["O", 0.3578, 0.7297, 0.2572], ["Y", 0.8788, 0.6564, 0.6013], ["O", 0.5993, 0.3964, 0.6745], ["O", 0.0438, 0.4412, 0.4982], ["Y", 0.5335, 0.4612, 0.4069], ["Si", 0.5819, 0.2932, 0.6255], ["O", 0.7812, 0.1112, 0.7971], ["O", 0.312, 0.6101, 0.7078], ["O", 0.5097, 0.0519, 0.4239], ["O", 0.3709, 0.1824, 0.7626], ["O", 0.9835, 0.302, 0.6992], ["O", 0.2625, 0.0518, 0.3043], ["O", 0.2762, 0.3401, 0.7267], ["O", 0.8386, 0.991, 0.6687], ["Si", 0.8534, 0.0972, 0.4427], ["Y", 0.4304, 0.1005, 0.4905], ["O", 0.5734, 0.889, 0.6807], ["Y", 0.136, 0.2972, 0.4961], ["O", 0.4431, 0.5145, 0.6197], ["O", 0.1184, 0.1349, 0.5506], ["O", 0.3356, 0.9241, 0.633], ["O", 0.835, 0.5122, 0.4197], ["Y", 0.9349, 0.0576, 0.8235], ["O", 0.2218, 0.8254, 0.738], ["O", 0.6091, 0.1048, 0.2888], ["O", 0.9513, 0.7858, 0.4485], ["O", 0.0026, 0.8981, 0.3314], ["Y", 0.1709, 0.6893, 0.6612], ["Y", 0.903, 0.035, 0.5772], ["O", 0.6928, 0.7795, 0.2354], ["Si", 0.1267, 0.8963, 0.2933], ["Si", 0.2872, 0.7316, 0.312], ["O", 0.4311, 0.3028, 0.4738], ["Y", 0.011, 0.4709, 0.4066], ["O", 0.8234, 0.8826, 0.8807], ["O", 0.7177, 0.2776, 0.7549], ["O", 0.1503, 0.7247, 0.4362], ["O", 0.0295, 0.16, 0.3008], ["Y", 0.1849, 0.9947, 0.592], ["O", 0.343, 0.3923, 0.3509], ["O", 0.9384, 0.6845, 0.6817], ["Si", 0.006, 0.3519, 0.6379], ["O", 0.2178, 0.0004, 0.4094], ["O", 0.1581, 0.385, 0.6152], ["O", 0.2108, 0.0786, 0.68], ["O", 0.0882, 0.0797, 0.7634], ["O", 0.7061, 0.6323, 0.3657], ["Y", 0.1616, 0.1545, 0.3592], ["O", 0.6392, 0.5014, 0.7736], ["Si", 0.3098, 0.5147, 0.5936], ["O", 0.913, 0.5863, 0.5184], ["Si", 0.2352, 0.1779, 0.7339], ["Y", 0.1517, 0.4373, 0.7609], ["Y", 0.5088, 0.9359, 0.5859], ["Y", 0.5106, 0.3234, 0.8304], ["O", 0.6707, 0.8671, 0.5897], ["O", 0.1005, 0.7527, 0.5903], ["Y", 0.8233, 0.8462, 0.3858], ["O", 0.6025, 0.165, 0.6502], ["O", 0.9799, 0.48, 0.6224], ["O", 0.9684, 0.6932, 0.7947], ["Y", 0.9576, 0.8879, 0.7077], ["O", 0.4022, 0.8503, 0.5096], ["Y", 0.8538, 0.1911, 0.3174], ["O", 0.532, 0.0179, 0.7661], ["O", 0.6133, 0.1356, 0.5368], ["Si", 0.6847, 0.8488, 0.6539], ["O", 0.9575, 0.8838, 0.608], ["O", 0.6919, 0.7137, 0.6723], ["O", 0.3176, 0.2876, 0.8669], ["Y", 0.5063, 0.4328, 0.5437], ["Y", 0.1692, 0.6778, 0.5249], ["O", 0.5668, 0.3222, 0.3537], ["Y", 0.4521, 0.0943, 0.3494], ["O", 0.4273, 0.6112, 0.4123], ["O", 0.8494, 0.2173, 0.4069], ["Si", 0.1319, 0.8633, 0.4465], ["O", 0.0897, 0.2925, 0.8297], ["Y", 0.8278, 0.3242, 0.5397], ["O", 0.8296, 0.8724, 0.7728], ["O", 0.8788, 0.2174, 0.6068], ["O", 0.226, 0.5803, 0.3458], ["Y", 0.7548, 0.1263, 0.7015], ["O", 0.6961, 0.4079, 0.5818], ["O", 0.9108, 0.4091, 0.3283], ["Y", 0.4964, 0.526, 0.7088], ["Si", 0.8423, 0.6148, 0.4673], ["O", 0.7855, 0.5894, 0.2493], ["O", 0.6853, 0.5848, 0.4837], ["Si", 0.2953, 0.496, 0.3777], ["O", 0.1605, 0.77, 0.3091], ["O", 0.2166, 0.659, 0.8105], ["O", 0.059, 0.8822, 0.2358], ["O", 0.5199, 0.6594, 0.7847], ["O", 0.8883, 0.1524, 0.5039], ["O", 0.3236, 0.4724, 0.5319], ["O", 0.1965, 0.9215, 0.506], ["O", 0.9871, 0.0802, 0.422], ["O", 0.4211, 0.8543, 0.3458], ["O", 0.2993, 0.6566, 0.594], ["O", 0.7966, 0.0757, 0.2329], ["Si", 0.1082, 0.6908, 0.7769], ["O", 0.7546, 0.9452, 0.3256], ["Y", 0.7692, 0.4939, 0.325], ["O", 0.4347, 0.2261, 0.5904], ["Y", 0.5817, 0.8787, 0.2687], ["O", 0.0404, 0.5516, 0.7365], ["Y", 0.4251, 0.7753, 0.7647], ["Si", 0.6578, 0.1522, 0.8001], ["O", 0.6033, 0.194, 0.8511], ["O", 0.1604, 0.381, 0.412], ["O", 0.6332, 0.5152, 0.8817], ["O", 0.7178, 0.9377, 0.44], ["Y", 0.9117, 0.9554, 0.2558], ["Y", 0.7132, 0.6939, 0.8227], ["H", 0.8704, 0.6422, 0.2289], ["H", 0.6996, 0.6935, 0.2377], ["H", 0.6185, 0.1577, 0.257], ["H", 0.8097, 0.1279, 0.2009], ["H", 0.8239, 0.8728, 0.9186], ["H", 0.6505, 0.5107, 0.9186], ["H", 0.1753, 0.2963, 0.8448], ["H", 0.3305, 0.3387, 0.8993]]}, "definitions": "The barrier for holes is the channel's valence edge less the insulator's, and that for electrons is the insulator's conduction edge less the channel's. By our own rule, the glass's valence edge passes over one filled level for every 20 anions, which in oxides usually puts it 0.2 to 0.7 eV under the highest, and with nitrogen can put it further. Its conduction edge passes over up to as many empty levels that are spread over fewer than ten atoms.", "run_times": ["r²SCAN and HSE06 on the channel in our DFT code, 2 runs (3 to 12 atoms): 8 to 30 s each on 16 vCPUs (AMD EPYC, Intel Xeon).", "melt, quench and vibrations of the glass with PET-MAD, 6 runs (106 atoms): 1,943 to 2,225 s each on 4 vCPUs (AMD EPYC).", "r²SCAN relaxation of the glass in our DFT code, 6 runs (106 atoms): 108 to 1,017 s each on 16 vCPUs (AMD EPYC, Intel Xeon).", "levels of the glass in our DFT code, once with HSE06 and twice with dielectric-dependent PBE0, 6 runs (106 atoms): 289 to 596 s each on 16 vCPUs (AMD EPYC, Intel Xeon).", "melt and quench of the film with PET-MAD, 16 runs (126 atoms): 1,366 to 2,150 s each on 4 vCPUs (AMD EPYC).", "relaxation of the sheet on the film with PET-MAD and D3, 16 runs (162 atoms): 492 to 650 s each on 4 vCPUs (AMD EPYC).", "r²SCAN+rVV10 relaxation of the stack in our DFT code, 16 runs (162 atoms): 65 to 199 s each on 16 vCPUs (AMD EPYC, Intel Xeon)."]}